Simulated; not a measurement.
{"formula": "V8Fe", "space_group": "I4/mmm", "property": "magnetocrystalline anisotropy and orbital moments", "method": {"name": "r²SCAN with spin–orbit coupling, in the projected form, by second variation, summed by tetrahedra, without the spins' canting", "program": "dft", "known_error": "On 20 ferromagnetic metals in our tests, given their measured structures and orders, it had the measured easy direction for 16 and the anisotropy constant within a factor of two for 10, but another order can reverse its sign. r²SCAN has no unique form for spins that can tilt. On 60 random magnets with small cells, in the DFT code but with smearing, older PAW data and coarser k-meshes, the spin–orbit part in its multicollinear form, which we trust less, differed from the projected form's by a median of 21%, and had the other sign for 6."}, "notes": ["The anisotropy field is 2K/M, the magnetic hardness is √(K/μ₀M²), and the bound on the energy product is for a coercivity as large as that field.", "The anisotropy is for 0 K, and includes the dipolar energy. We haven't tested the orbital moments against measurements.", "The remaining notes are on the crystal's structure and ground state.", "r²SCAN can give a metal moments that are too large, or that the real one lacks, and can choose the wrong order."], "caution": "Some of these results are doubtful; see the notes after them.", "structure": {"cell": {"a": 8.884, "c": 2.951}, "sites": [["V", "8h", 0.3361, 0.3361, 0], ["V", "8i", 0.333, 0, 0], ["Fe", "2a", 0, 0, 0]], "relaxed_in": "r²SCAN", "starting_structure": "a calculated one from the Open Quantum Materials Database"}, "values": {"anisotropy_constant_MJ_per_m3": 0.024, "anisotropy_energy_meV_per_magnetic_atom": 0.0035, "easy_axis": "c", "direction_is_clear_of_the_k_point_error": true, "anisotropy_field_T": 0.29, "magnetic_hardness_parameter": 0.83, "bound_on_the_energy_product_kJ_per_m3": 9, "spin_magnetisation_T": 0.21, "orbital_moments_μB": {"spins along c": {"V1": -0.013, "V2": -0.006, "Fe": 0.03}, "spins along a": {"V1": -0.014, "V2": -0.006, "Fe": 0.032}}}, "ground_state": {"method": "r²SCAN", "program": "dft", "energy_above_hull_meV_per_atom": null, "magnetic_order": "ferrimagnetic"}, "notes_on_the_results": {"notes": ["In the calculated order, spins are opposed in all of the Fe–V1 pairs at 2.53 Å and in none of the V1–V1 pairs at 2.62 Å. An element's sites are numbered as they come in the structure. The real crystal's pattern can be another.", "Spin–orbit coupling is added to the collinear state by second variation. In r²SCAN the spin moments within atomic spheres are V1 0.56, V2 0.18, Fe −1.67 μB. The magnetic atoms are taken to be those of V1 and Fe.", "The easy axis is c. Spins at right angles to it, along a, cost 0.0035 meV per magnetic atom more, so K = 0.0240 MJ/m³, to within about 0.0052 from the k-points and how they are summed.", "In meV per magnetic atom, the energy along a less that along c is made of +0.0012 from spin–orbit coupling in second variation with smearing, −0.0010 from removing the smearing and +0.0034 from the dipolar fields between the atoms (without a sample's shape). Half the change in each element's spin–orbit energy is V −0.0026, Fe +0.0037. That splits what two elements cause together equally between them, and would add up to the first part if second order were exact. The shares leave out what removing the smearing adds, so they are at best a rough guide to which element causes the anisotropy.", "Orbital moments are means over a site's atoms, projected on orthogonalised (Löwdin) atomic orbitals, in second variation, and positive where parallel to the atom's spin.", "The elements' parts nearly cancel, so second variation may be far off a self-consistent result.", "The dipolar part is summed over the spin density of the run without spin–orbit coupling. It leaves out each atom's field on itself, taking an atom to be all the points that lie nearest to it. With touching spheres as the atoms, it would be +0.0031 meV per magnetic atom, in place of +0.0034.", "In its projected form, r²SCAN sees the spin density only along the direction that is being tested, so a tilt of the spins away from that direction has no exchange field. Symmetry lets the spins cant when they lie along some of these directions. The projected form leaves out the energy of that canting, which can exceed the whole anisotropy, and reverse its sign.", "The finest k-mesh has 3,000 points. The directions' energies are summed on it by tetrahedra, which have no smearing but converge more slowly with the k-mesh. The density, the spin and orbital moments and the elements' shares have a Gaussian smearing of 0.1 eV. The PAW data and the cutoff, of 561 eV, are the defaults of the DFT code.", "The remaining notes are on the crystal's structure and ground state.", "The energy above the hull isn't given."]}, "run_times": {"this_property": ["r²SCAN single point (9 atoms, 375 k-points, spin-polarised): 26 s on 4 vCPUs (Intel Xeon).", "NumPy and SciPy, dipolar sum over the spin density: 6 s on 4 vCPUs (Intel Xeon).", "r²SCAN single point with force-theorem magnetic anisotropy, continued from the converged state (9 atoms, 375 k-points, 3,000-point k-mesh for the non-self-consistent bands, spin-polarised): 3.8 min on 4 vCPUs (Intel Xeon).", "Together these used 17 vCPU-minutes."]}}